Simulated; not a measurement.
{"material": "HfO2 with Ag on 6.25% of the cation sites and compensating vacancies on 4.69% of the O sites, stress-free", "series": ["Fluorite oxides with 2 Ag on cation sites and 3 anion vacancies, in a cell of 32 formula units, stress-free: the host changes", "HfO2 with 2 X on cation sites and 3 anion vacancies, in a cell of 32 formula units, stress-free: the element X changes"], "method": "Plane-wave PAW DFT in our DFT code, with static nuclei, in a neutral periodic cell of 32 formula units, Hf30Ag2O61. Structures were searched with the learned potential PET-MAD, which also proposed the steps, and relaxed on r²SCAN+rVV10's forces at the k-point (¼, ¼, ¼). Values in r²SCAN, PBEsol and LDA are each relaxed again in that functional, on its own lattice, and HSE06's are single points on the r²SCAN+rVV10 structures. Energies, gaps and charges are taken on four k-points that include Γ, after a search for lower electronic states, which also tries spin in the main method, and in the others if the gap is narrow. A gap is between the last filled and the first empty level there, a defect's included. The smooth cutoff is centred at 570 eV, or 510 eV in HSE06. The cell's edges are free and its angles held, but for the monoclinic phase's own. The polar phase's long axis is a, its polar and spacer layers alternate along b, and its polar axis is c. Space groups are those of the pure oxides. Each phase was tested for a plateau by relaxing its atoms further, towards 0.001 eV/Å, and then its cell if they moved, and any fall of over 0.5 meV per formula unit was kept. The cations are in one fixed quasi-random arrangement. Coordinations are Hoppe's effective ones, with their weighted bond lengths. PET-MAD tried each compensating vacancy or guest anion on each site in turn, separately in each stress-free phase. With several such vacancies that reaches only a few of their arrangements, so a phase's lowest one may lie several to tens of meV per formula unit under the one that is given. The search for the tetragonal phase leans against forms in which Hf and Zr lose their eighth bond, and of two searches for a sevenfold phase, one that keeps it whole is preferred to one that half collapses. Two cells' levels are lined up by the mean electrostatic potential at their O atoms. There is no vibrational, surface or interface energy.", "known_errors": ["The checks against measurements give mean differences, for r²SCAN+rVV10 unless another method is named. Our marks were set beforehand. A value's is in brackets, and changes between compositions or stresses have to be within 50% of their size, with 80% going the right way.", "The polar phase's lattice constants, against measured ones of HfO2 with Ce, Y or Zr and of ZrO2: 0.6% off on 16 values (mark 1%). This met our marks.", "The HSE06 gap, against a film of Hf0.5Zr0.5O2: 6% too high on 1 value (mark 10%). This met our marks.", "The tetragonal phase's energy over the monoclinic's at 0 K, against the heats of that change in hot HfO2 and ZrO2: 28% too high on 2 values (mark 30%); the change is 98% off. This missed our marks.", "Whether the dopants with which one lab found a high remanent polarisation (Y, La, Sr, Ba, Nd, Sm and Er) favour polar over monoclinic HfO2, at 6.25%, more than those with a low one (Al, Ga, In, Mg, Co and Ni): 42 of 42 pairs go the right way. This met our marks. The order within either group wasn't tested.", "Which way HfO2's phases move with more Y, Sr, Ba, Mg or Ce, against experiment: 5 of 6 go the right way. This met our marks. The wrong one is Mg's.", "Other dopants weren't checked, nor the effects of vacancies or strain.", "VASP's r²SCAN+rVV10 differs by 6% on 23 energies (of 36 meV per formula unit on average).", "In undoped crystals, on 33 energies (of 47 meV per formula unit on average), the differences from the RPA are 6% for r²SCAN+rVV10, 33% for r²SCAN, 13% for PBEsol, 35% for LDA and 50% for HSE06.", "A doped cell's stress-free phases are searched twice, the second time harder. So a lower form may remain.", "Another quasi-random arrangement of the dopants changed 84 energies between phases by 24% on average, and 28 meV per formula unit at most."], "doubts": ["Some of these results are doubtful; see the notes after them."], "energy_over_the_polar_phase_meV_per_formula_unit": {"monoclinic (P2₁/c)": {"r²SCAN+rVV10": -37.4, "r²SCAN": -52.9, "PBEsol": -53.0, "LDA": -43.3, "HSE06": -60.8, "methods_agree_on_the_sign": "yes"}, "antipolar orthorhombic (Pbca)": {"r²SCAN+rVV10": -15.4, "r²SCAN": -12.1, "PBEsol": -11.9, "LDA": -12.3, "HSE06": -8.8, "methods_agree_on_the_sign": "yes"}, "tetragonal (P4₂/nmc)": {"r²SCAN+rVV10": -17.3, "r²SCAN": -15.3, "PBEsol": -14.8, "LDA": -19.9, "HSE06": -22.6, "methods_agree_on_the_sign": "yes"}}, "lowest_of_these": {"r²SCAN+rVV10": "monoclinic", "r²SCAN": "monoclinic", "PBEsol": "monoclinic", "LDA": "monoclinic", "HSE06": "monoclinic"}, "r²SCAN+rVV10_over_the_polar_phase_in_two_other_quasi_random_arrangements_searched_once_meV_per_formula_unit": [{"monoclinic": -29.9, "antipolar": -23.6, "tetragonal": -36.5, "Pbcn": 75.7}, {"monoclinic": -33.0, "antipolar": 2.8, "tetragonal": -27.3}], "changes": {"from": "HfO2, stress-free", "the monoclinic (P2₁/c) phase's energy over the polar phase's, in meV per formula unit": {"r²SCAN+rVV10": 6.8, "r²SCAN": 8.8, "PBEsol": 7.8, "LDA": 6.3, "HSE06": 8.5, "methods_agree_on_the_sign": "yes"}, "the antipolar orthorhombic (Pbca) phase's energy over the polar phase's, in meV per formula unit": {"r²SCAN+rVV10": 4.4, "r²SCAN": 3.9, "PBEsol": 4.8, "LDA": 6.3, "HSE06": 4.6, "methods_agree_on_the_sign": "yes"}, "the tetragonal (P4₂/nmc) phase's energy over the polar phase's, in meV per formula unit": {"r²SCAN+rVV10": -98.6, "r²SCAN": -98.0, "PBEsol": -90.1, "LDA": -88.2, "HSE06": -99.8, "methods_agree_on_the_sign": "yes"}, "the polar phase's gap, in eV": {"r²SCAN+rVV10": -2.16, "r²SCAN": -2.1, "PBEsol": -2.0, "LDA": -2.06, "HSE06": -2.2, "methods_agree_on_the_sign": "yes"}, "the polar phase's last filled and first empty levels, in eV": {"HSE06": [0.99, -1.21]}}, "phases": {"polar orthorhombic (Pca2₁)": {"search": "PET-MAD relaxed 379 starts, of which 233 kept this phase, and r²SCAN+rVV10 refined 4.", "r²SCAN+rVV10": {"a_b_c_A": [5.221, 5.023, 5.081], "volume_per_cation_site_A3": 33.32, "by_element": {"Ag": {"coordination": 4.4, "bond_A": 2.36, "bader_charge_e": 0.63}, "Hf": {"coordination": 6.5, "bond_A": 2.12, "bader_charge_e": 2.72}, "O": {"coordination": 3.3, "bond_A": 2.122, "bader_charge_e": -1.36}}, "mean_anion_shifts_from_fluorite_A": {"tetragonal_along_a": 0.318, "polar_along_c": 0.239, "antipolar_along_c": 0.24}, "rms_shift_from_the_pure_phase_A": 0.18}, "r²SCAN": {"a_b_c_A": [5.24, 5.036, 5.095]}, "PBEsol": {"a_b_c_A": [5.219, 5.023, 5.079]}, "LDA": {"a_b_c_A": [5.166, 4.983, 5.036]}, "gap_eV": {"r²SCAN+rVV10": 2.82, "r²SCAN": 2.88, "PBEsol": 2.38, "LDA": 2.31, "HSE06": 3.94}, "lowest_sites_found": [{"what": "anion vacancy", "bonded_sites": ["Ag", "Hf", "Hf"], "nearest_dopant_A": 2.2, "nearest_vacancy_A": 3.0}, {"what": "anion vacancy", "bonded_sites": ["Ag", "Hf", "Hf"], "nearest_dopant_A": 2.0, "nearest_vacancy_A": 5.1}, {"what": "anion vacancy", "bonded_sites": ["Ag", "Hf", "Hf"], "nearest_dopant_A": 2.0, "nearest_vacancy_A": 3.0}]}, "monoclinic (P2₁/c)": {"search": "PET-MAD relaxed 211 starts, of which 211 kept this phase, and r²SCAN+rVV10 refined 6.", "r²SCAN+rVV10": {"a_b_c_A": [5.286, 5.1, 5.174], "angles_deg": [90.0, 90.0, 99.2], "volume_per_cation_site_A3": 34.41, "by_element": {"Ag": {"coordination": 3.5, "bond_A": 2.26, "bader_charge_e": 0.62}, "Hf": {"coordination": 6.5, "bond_A": 2.116, "bader_charge_e": 2.71}, "O": {"coordination": 3.3, "bond_A": 2.119, "bader_charge_e": -1.35}}}, "r²SCAN": {"a_b_c_A": [5.31, 5.121, 5.178], "angles_deg": [90.0, 90.0, 99.4]}, "PBEsol": {"a_b_c_A": [5.291, 5.105, 5.17], "angles_deg": [90.0, 90.0, 99.6]}, "LDA": {"a_b_c_A": [5.239, 5.058, 5.13], "angles_deg": [90.0, 90.0, 99.6]}, "gap_eV": {"r²SCAN+rVV10": 2.69, "r²SCAN": 2.73, "PBEsol": 2.31, "LDA": 2.23, "HSE06": 3.84}, "last_filled_and_first_empty_levels'_shifts_from_the_polar_phase_eV": {"HSE06": [0.11, 0.01]}, "lowest_sites_found": [{"what": "anion vacancy", "bonded_sites": ["Ag", "Hf", "Hf"], "nearest_dopant_A": 2.1, "nearest_vacancy_A": 4.7}, {"what": "anion vacancy", "bonded_sites": ["Ag", "Hf", "Hf"], "nearest_dopant_A": 2.0, "nearest_vacancy_A": 2.8}, {"what": "anion vacancy", "bonded_sites": ["Ag", "Hf", "Hf"], "nearest_dopant_A": 2.1, "nearest_vacancy_A": 2.8}]}, "antipolar orthorhombic (Pbca)": {"search": "PET-MAD relaxed 251 starts, of which 222 kept this phase, and r²SCAN+rVV10 refined 6.", "r²SCAN+rVV10": {"a_b_c_A": [5.218, 4.981, 5.094], "volume_per_cation_site_A3": 33.1, "by_element": {"Ag": {"coordination": 5.2, "bond_A": 2.426, "bader_charge_e": 0.64}, "Hf": {"coordination": 6.5, "bond_A": 2.12, "bader_charge_e": 2.72}, "O": {"coordination": 3.3, "bond_A": 2.122, "bader_charge_e": -1.36}}}, "r²SCAN": {"a_b_c_A": [5.229, 5.0, 5.11]}, "PBEsol": {"a_b_c_A": [5.216, 4.982, 5.091]}, "LDA": {"a_b_c_A": [5.173, 4.937, 5.045]}, "gap_eV": {"r²SCAN+rVV10": 2.88, "r²SCAN": 2.96, "PBEsol": 2.46, "LDA": 2.38, "HSE06": 4.02}, "last_filled_and_first_empty_levels'_shifts_from_the_polar_phase_eV": {"HSE06": [-0.12, -0.04]}, "lowest_sites_found": [{"what": "anion vacancy", "bonded_sites": ["Ag", "Hf", "Hf"], "nearest_dopant_A": 2.1, "nearest_vacancy_A": 2.7}, {"what": "anion vacancy", "bonded_sites": ["Ag", "Hf", "Hf"], "nearest_dopant_A": 2.0, "nearest_vacancy_A": 4.7}, {"what": "anion vacancy", "bonded_sites": ["Ag", "Hf", "Hf"], "nearest_dopant_A": 2.0, "nearest_vacancy_A": 2.7}]}, "tetragonal (P4₂/nmc)": {"search": "PET-MAD relaxed 379 starts, of which 252 kept this phase, and r²SCAN+rVV10 refined 18.", "r²SCAN+rVV10": {"a_b_c_A": [5.128, 5.087, 5.084], "volume_per_cation_site_A3": 33.15, "by_element": {"Ag": {"coordination": 6.4, "bond_A": 2.478, "bader_charge_e": 0.68}, "Hf": {"coordination": 6.6, "bond_A": 2.128, "bader_charge_e": 2.73}, "O": {"coordination": 3.4, "bond_A": 2.137, "bader_charge_e": -1.36}}, "rms_shift_from_the_pure_phase_A": 0.36, "share_of_Hf_and_Zr_with_eight_bonds_of_those_that_vacancies_allow": 0.37}, "r²SCAN": {"a_b_c_A": [5.143, 5.1, 5.098]}, "PBEsol": {"a_b_c_A": [5.124, 5.085, 5.081]}, "LDA": {"a_b_c_A": [5.075, 5.04, 5.035]}, "gap_eV": {"r²SCAN+rVV10": 3.05, "r²SCAN": 3.09, "PBEsol": 2.6, "LDA": 2.58, "HSE06": 4.34}, "last_filled_and_first_empty_levels'_shifts_from_the_polar_phase_eV": {"HSE06": [0.19, 0.58]}, "lowest_sites_found": [{"what": "anion vacancy", "bonded_sites": ["Ag", "Hf", "Hf", "Hf"], "nearest_dopant_A": 2.1, "nearest_vacancy_A": 3.3}, {"what": "anion vacancy", "bonded_sites": ["Ag", "Hf", "Hf", "Hf"], "nearest_dopant_A": 2.1, "nearest_vacancy_A": 3.3}, {"what": "anion vacancy", "bonded_sites": ["Ag", "Hf", "Hf", "Hf"], "nearest_dopant_A": 2.1, "nearest_vacancy_A": 3.3}]}, "non-polar orthorhombic (Pbcn)": {"search": "PET-MAD relaxed 515 starts, of which 127 kept this phase, and r²SCAN+rVV10 refined 5.", "not_found": "In r²SCAN+rVV10 it relaxed to a structure nearer to the polar phase. It ended 0.22 Å rms from the pure polar phase, with 0 atoms over 0.7 Å from its sites, and 11% of the way to the antipolar phase. That end lies at +11.7 meV per formula unit from the polar phase."}}, "r²SCAN+rVV10_structure_of_the_polar_phase": {"cell_A": [[10.443, 0.0, 0.0], [0.0, 10.046, 0.0], [0.0, 0.0, 10.162]], "fractional_positions": {"Ag": "0.0036 0.9738 0.0043; 0.2549 0.4702 0.2434", "Hf": "0.0169 0.0141 0.4913; 0.9856 0.2432 0.2431; 0.9817 0.2433 0.7531; 0.0187 0.5154 0.0056; 0.0177 0.5043 0.5040; 0.9766 0.7235 0.2611; 0.9970 0.7418 0.7393; 0.2502 0.0287 0.2534; 0.2297 0.0095 0.7457; 0.2548 0.2363 0.9855; 0.2676 0.2467 0.5075; 0.2323 0.5082 0.7484; 0.2604 0.7462 0.9973; 0.2610 0.7402 0.4882; 0.5136 0.0127 0.0026; 0.5183 0.0073 0.5039; 0.5039 0.2440 0.2634; 0.4856 0.2454 0.7529; 0.5065 0.5136 0.9956; 0.5133 0.5172 0.4984; 0.4782 0.7439 0.2489; 0.4783 0.7453 0.7467; 0.7420 0.0107 0.2456; 0.7361 0.0147 0.7493; 0.7671 0.2448 0.0002; 0.7707 0.2451 0.5001; 0.7276 0.5072 0.2508; 0.7340 0.5136 0.7549; 0.7504 0.7420 0.0103; 0.7656 0.7472 0.5052", "O": "0.1441 0.1458 0.1305; 0.1218 0.1529 0.3736; 0.1322 0.1428 0.6192; 0.1258 0.1593 0.8620; 0.0651 0.4088 0.1707; 0.1850 0.4142 0.4675; 0.0615 0.4157 0.6911; 0.1860 0.4166 0.9368; 0.1047 0.6926 0.1136; 0.1077 0.6450 0.3840; 0.1358 0.6484 0.6260; 0.1141 0.6389 0.8707; 0.1691 0.9047 0.3929; 0.0715 0.9069 0.6561; 0.1636 0.8912 0.8977; 0.3903 0.1437 0.1285; 0.3750 0.1143 0.3766; 0.3876 0.1091 0.6268; 0.3644 0.1001 0.8781; 0.4305 0.3475 0.4258; 0.3163 0.3365 0.6898; 0.4276 0.3429 0.9319; 0.3841 0.6241 0.1156; 0.3725 0.6162 0.3762; 0.3803 0.6072 0.6231; 0.3625 0.6109 0.8702; 0.3167 0.8684 0.1570; 0.4226 0.8560 0.4152; 0.3205 0.8479 0.6625; 0.4308 0.8488 0.9194; 0.6377 0.1456 0.1287; 0.6246 0.1418 0.3786; 0.6351 0.1500 0.6271; 0.6110 0.1457 0.8800; 0.5503 0.4155 0.1781; 0.6748 0.4059 0.4237; 0.5665 0.4157 0.6831; 0.6808 0.4174 0.9315; 0.6281 0.6447 0.1279; 0.6155 0.6509 0.3753; 0.6344 0.6464 0.6266; 0.6111 0.6499 0.8761; 0.5751 0.9076 0.1732; 0.6822 0.9096 0.4264; 0.5721 0.9086 0.6749; 0.6911 0.9145 0.9303; 0.8829 0.1115 0.1241; 0.8702 0.1067 0.3723; 0.8849 0.1093 0.6207; 0.8560 0.1237 0.8657; 0.8105 0.3404 0.1827; 0.9333 0.3420 0.4241; 0.8158 0.3505 0.6719; 0.9256 0.3581 0.9243; 0.8712 0.5980 0.1301; 0.8592 0.6039 0.3790; 0.8867 0.6111 0.6291; 0.8682 0.6467 0.8816; 0.8386 0.8491 0.1653; 0.9256 0.8454 0.4228; 0.8254 0.8476 0.6843"}}, "notes_on_the_results": {"doubts": ["The cell that is listed as tetragonal is so only on average. It has distorted with the cell's own period, and only 37% of the Hf and Zr that could have eight bonds keep them. An undistorted tetragonal phase would lie higher."]}, "run_times": ["one phase's search with PET-MAD, and its r²SCAN+rVV10 relaxations in our DFT code, 20 runs (93 atoms): 762 to 9,339 s each on 8 vCPUs (AMD EPYC 9755, Intel Xeon).", "tighter r²SCAN+rVV10 relaxations of the phases in our DFT code, 13 runs (93 atoms): 62 to 91 s each on 8 vCPUs (AMD EPYC 9755).", "r²SCAN+rVV10 single points in our DFT code, with a search for lower electronic states and Bader charges (93 atoms): 1,814 s on 8 vCPUs (AMD EPYC 9755).", "the phases, bands and saddle relaxed again in r²SCAN, in our DFT code, with steps from PET-MAD (93 atoms): 1,319 s on 8 vCPUs (AMD EPYC 9755).", "tighter r²SCAN relaxations of the phases in our DFT code (93 atoms): 260 s on 8 vCPUs (AMD EPYC 9755).", "r²SCAN single points in our DFT code, with a search for lower electronic states (93 atoms): 830 s on 8 vCPUs (AMD EPYC 9755).", "the phases, bands and saddle relaxed again in PBEsol, in our DFT code, with steps from PET-MAD (93 atoms): 1,771 s on 8 vCPUs (AMD EPYC 9755).", "tighter PBEsol relaxations of the phases in our DFT code (93 atoms): 295 s on 8 vCPUs (AMD EPYC 9755).", "PBEsol single points in our DFT code, with a search for lower electronic states (93 atoms): 349 s on 8 vCPUs (AMD EPYC 9755).", "the phases, bands and saddle relaxed again in LDA, in our DFT code, with steps from PET-MAD (93 atoms): 1,437 s on 8 vCPUs (AMD EPYC 9755).", "tighter LDA relaxations of the phases in our DFT code (93 atoms): 238 s on 8 vCPUs (AMD EPYC 9755).", "LDA single points in our DFT code, with a search for lower electronic states (93 atoms): 248 s on 8 vCPUs (AMD EPYC 9755).", "HSE06 single points in our DFT code, with a search for lower electronic states, 2 runs (93 atoms): 15 to 71 s each on one H100.", "r²SCAN+rVV10 single points in our DFT code, with a search for lower electronic states, 2 runs (93 atoms): 257 to 360 s each on 8 vCPUs (AMD EPYC 9755)."]}